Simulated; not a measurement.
{"formula": "LaVI5O16", "space_group": "P2_1/c", "property": "relaxed structure and ground state", "method": {"name": "PBE0", "program": "dft", "in_general": "The crystal is relaxed with density functional theory in a plane-wave PAW code, using PBE0, a hybrid functional with a quarter of exact exchange, with spin. DFT starts from a learned potential's guess (PET-MAD or PET-OMat) where that lies near the starting structure, and from the starting structure too where the guess goes far. A few collinear magnetic orders are tried wherever a moment survives, and the relaxation keeps the starting symmetry unless such an order lowers it. All this is at 0 K, for perfectly ordered crystals, without zero-point energy, spin–orbit coupling, a Hubbard U or long-range dispersion forces. Here r²SCAN relaxes each crystal first and searches its magnetic orders. PBE0 then relaxes it again on a coarser k-mesh, and its energy is corrected to the usual mesh by the change that r²SCAN shows between the two. In HSE06, where we tested it, that leaves an error of about 2 meV per atom in an insulator, and up to 20 in a metal. Where both functionals give a crystal no moments and a gap of over 0.15 eV, and r²SCAN shows that the coarser mesh displaces its structure, that is corrected in the same way."}, "structure": {"cell": {"a": 7.561, "b": 18.152, "c": 12.72, "beta": 124.22}, "sites": [["La", "4e", 0.0074, 0.2342, 0.2562], ["V", "4e", 0.4937, 0.5013, 0.7684], ["I", "4e", 0.0305, 0.5065, 0.2458], ["I", "4e", 0.13, 0.6299, 0.5542], ["I", "4e", 0.3119, 0.3258, 0.0977], ["I", "4e", 0.3496, 0.6633, 0.0688], ["I", "4e", 0.458, 0.124, 0.0642], ["O", "4e", -0.0041, 0.0948, 0.2016], ["O", "4e", 0.0513, 0.1752, 0.45], ["O", "4e", 0.1041, 0.0501, 0.8794], ["O", "4e", 0.1827, 0.6613, 0.8988], ["O", "4e", 0.2022, 0.6978, 0.4805], ["O", "4e", 0.2127, 0.6817, 0.6942], ["O", "4e", 0.2511, 0.1934, 0.9783], ["O", "4e", 0.2578, 0.2179, 0.7031], ["O", "4e", 0.2919, 0.0775, 0.6283], ["O", "4e", 0.3078, 0.5235, 0.2957], ["O", "4e", 0.3269, 0.565, 0.0867], ["O", "4e", 0.3111, 0.5146, 0.7942], ["O", "4e", 0.3526, 0.0877, 0.152], ["O", "4e", 0.3508, 0.6858, 0.3146], ["O", "4e", 0.3642, 0.572, 0.6167], ["O", "4e", 0.3926, 0.1695, 0.4079]], "relaxed_in": "PBE0", "starting_structure": "a measured one from the Crystallography Open Database", "before_relaxation": {"space_group": "P2_1/c", "cell": {"a": 7.562, "b": 18.102, "c": 12.624, "beta": 124.26}, "sites": [["La", "4e", 0.0119, 0.2338, 0.2602], ["V", "4e", 0.4961, 0.5013, 0.7682], ["I", "4e", 0.0297, 0.5051, 0.2408], ["I", "4e", 0.1288, 0.6293, 0.5518], ["I", "4e", 0.3129, 0.3264, 0.1024], ["I", "4e", 0.3457, 0.6629, 0.0658], ["I", "4e", 0.4579, 0.1247, 0.0631], ["O", "4e", 0.0091, 0.0928, 0.2105], ["O", "4e", 0.0487, 0.1763, 0.4525], ["O", "4e", 0.0943, 0.0515, 0.8741], ["O", "4e", 0.1725, 0.6612, 0.8931], ["O", "4e", 0.2021, 0.6964, 0.4763], ["O", "4e", 0.2177, 0.6822, 0.6935], ["O", "4e", 0.25, 0.1943, 0.9741], ["O", "4e", 0.267, 0.2214, 0.7094], ["O", "4e", 0.2819, 0.0786, 0.6346], ["O", "4e", 0.3116, 0.5223, 0.3], ["O", "4e", 0.318, 0.5646, 0.0859], ["O", "4e", 0.3306, 0.5186, 0.8061], ["O", "4e", 0.3479, 0.0881, 0.1507], ["O", "4e", 0.3518, 0.6863, 0.3128], ["O", "4e", 0.359, 0.57, 0.6107], ["O", "4e", 0.3959, 0.1667, 0.412]]}}, "values": {"volume_Å3_per_atom": 15.69, "density_g_per_cm3": 4.97, "band_gap_eV": 4.52, "least_direct_gap_eV": 4.55, "magnetic_order": "ferromagnetic", "net_spin_moment_μB_per_formula_unit": 1.0, "largest_atomic_spin_moment_μB": 0.71}, "measured": ["The calculation began from the structure of COD 7026263 (Sun et al., Dalton Transactions, 2010, doi:10.1039/c0dt00305k)."], "notes_on_the_results": {"notes": ["Relaxed LaVO(IO₃)₅: space group P2_1/c, 92 atoms in the primitive cell, 15.69 Å³ per atom, 4.97 g/cm³", "Neighbours: La has 9 O at 2.48 to 2.69 Å. V has 6 O (1 at 1.61 and 5 at 1.97 to 2.12 Å) [VO₆ octahedron, uneven bonds, angles 75 to 104°]. I1 has 4 O (2 at 1.79, 1 at 1.84 and 1 at 2.37 Å) [IO₃ trigonal pyramid]. I2, I3 and I4 have 3 O at 1.79 to 1.82 Å [IO₃ trigonal pyramid]. I5 has 4 O (1 at 1.79, 2 at 1.82 and 1 at 2.47 Å) [IO₃ trigonal pyramid]. O1, O2, O4, O5, O6, O7, O8, O14 and O16 have 1 I at 1.79 to 1.82 Å and 1 La at 2.48 to 2.69 Å. O3 has 1 I at 1.79 Å. O9, O11, O13 and O15 have 1 I at 1.81 to 1.82 Å and 1 V at 1.97 to 2.05 Å (I–O–V 120 to 133°). O10 has 2 I at 1.84 and 2.47 Å and 1 V at 2.12 Å. O12 has 1 V at 1.61 Å and 1 I at 2.37 Å (V–O–I 153°).", "DFT ends in this structure both from the starting structure and from a learned potential's guess. Those two relaxations were in r²SCAN, from whose result PBE0 went on.", "Formation energy: −0.928 eV per atom, from double hcp La (space group P6_3/mmc), bcc V (space group Im-3m), solid I₂ (space group Cmce) and O₂ molecules.", "Magnetism: undecided, since PBE0 can't rank its best parallel and opposed orders. The results here are for the one that is ferromagnetic, with a net moment of 1.00 μB per formula unit (μ₀M = 0.032 T). The moments within atomic spheres, whose radii are about 0.4 of each atom's shortest bond and so grow with it, are V 0.71, O12 −0.09 μB. r²SCAN searched the magnetic orders from six collinear starts, and its best with opposed spins was then relaxed in PBE0 too. In PBE0 that lies within 0.1 meV per V of parallel spins, which is too little to rank them.", "r²SCAN had relaxed the crystal to 15.52 Å³ per atom.", "Band gap (PBE0): 4.52 eV, indirect, from the zone-boundary point k = (0.5, 0, −0.5) to the zone-boundary point k = (0.5, 0, 0). At their nearest, the two edges' k-points lie 0.30 Å⁻¹ apart. Both edges belong to the majority spin. The least direct gap within one spin is 4.55 eV, at the zone-boundary point k = (0.5, 0, 0). On this structure r²SCAN's gap is 1.68 eV, and its least direct gap within one spin is 1.69 eV. Here k is in the reciprocal axes of the conventional cell."]}, "run_times": {"this_calculation": ["The learned potential PET-OMat, first guess at the structure, which DFT may not use (92 atoms): 17 s on 4 vCPUs (Intel Xeon).", "r²SCAN single point, 15 runs (92 atoms): from 21 s (6 k-points, light settings) to 4.6 min (24 k-points, spin-polarised) on 16 vCPUs (Intel Xeon), summing to 26 min.", "r²SCAN relaxation, 2 runs (92 atoms, 6 k-points, spin-polarised): 1.9 min (7 steps) and 6.0 min (10 steps) on 16 vCPUs (Intel Xeon).", "PBE0 single point, 2 runs (92 atoms, 2 k-points, spin-polarised): 1.9 to 2.3 min each on 32 vCPUs (Intel Xeon).", "PBEsol+U single point, 4 runs (92 atoms, 4 k-points, spin-polarised): 31 to 59 s each on 16 vCPUs (Intel Xeon), summing to 3.0 min.", "PBEsol+U search for the lowest filling of the orbitals, 2 runs (92 atoms, 4 k-points, spin-polarised, light settings): 2.7 to 3.4 min each on 16 vCPUs (Intel Xeon).", "PBE0 single point, 2 runs (92 atoms, 2 k-points, spin-polarised): 19 to 29 min each on 32 vCPUs (Intel Xeon).", "PBE0 relaxation, 2 runs (92 atoms, 2 k-points, spin-polarised, 9 steps): 5.2 to 12 min each on 32 vCPUs (AMD EPYC).", "r²SCAN single point with band energies, 3 runs (92 atoms, 24 k-points, spin-polarised): from 2.9 min (bands at 10 k-points) to 8.0 min (bands at 30 k-points) on 16 vCPUs, summing to 14 min.", "PBE0 single point with band energies (92 atoms, 4 k-points, bands at 1 k-point, spin-polarised): 4.5 min on 32 vCPUs (AMD EPYC).", "Together these used 55 vCPU-hours."]}}